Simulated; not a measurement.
{"formula": "LaWO4Cl", "space_group": "Pnma", "property": "Bader charges", "method": {"name": "r²SCAN, with Bader's analysis of the density", "program": "our DFT code", "known_error": "In our tests on over 100 crystals, our DFT code's and VASP's mean charges of an element differed by 0.01 e in the median, and by about 0.3 e at most, in perchlorates, where our DFT code's match a calculation with all the electrons."}, "notes": ["Sites are numbered by element in the order of the structure's list, and are given only where an element's atoms differ by 0.05 e or more.", "A Bader charge is not an oxidation state: in a salt it's usually smaller, and in an alloy it also counts how the atoms share the space.", "Our own script averages the atoms' charges, and gives any maximum of the density on a bond between two like atoms of a non-metal or metalloid to those atoms.", "The values leave out spin–orbit coupling.", "The remaining notes are on the crystal's structure and ground state.", "A real form can lie above another if it is made at high pressure or temperature. DFT can also misrank two forms, as r²SCAN puts rutile above anatase, and hcp Co above bcc.", "In a wide-gap oxide of Ti, V, Nb, Ta, Mo or W, the gap in r²SCAN is typically 0 to 15% below the measured edge of absorption, by our tests."], "values": {"mean_charges_e": {"La": 2.28, "W": 3.05, "O": -1.14, "Cl": -0.76}, "charges_of_unlike_sites_e": {"O1": -1.1, "O2": -1.12, "O3": -1.17}, "mean_basin_volumes_Å3": {"La": 18.6, "W": 10.1, "O": 14.0, "Cl": 27.5}}, "structure": {"cell": {"a": 19.218, "b": 5.809, "c": 4.014}, "sites": [["La", "4c", 0.1025, 0.25, 0.2472], ["W", "4c", 0.3193, 0.25, 0.1816], ["O", "4c", 0.2285, 0.25, 0.257], ["O", "4c", 0.3233, 0.25, 0.7399], ["O", "8d", 0.1341, 0.0176, 0.7516], ["Cl", "4c", 0.4845, 0.25, 0.7523]], "relaxed_in": "r²SCAN", "starting_structure": "a calculated one from the Materials Project"}, "ground_state": {"method": "r²SCAN", "program": "our DFT code", "energy_above_hull_meV_per_atom": 11, "magnetic_order": "none"}, "notes_on_the_results": {"notes": ["The remaining notes are on the crystal's structure and ground state.", "The crystal lies 11 meV per atom above another structure of this formula, one built by analogy with a form of LaMoO₄Cl, in space group P2_1/c."]}, "run_times": {"this_property": ["Our DFT code, r²SCAN single point with Bader charges (28 atoms, 80 k-points): 22 s on 16 vCPUs (AMD EPYC)."]}}